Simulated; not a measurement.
{"formula": "MoCo2Rh", "space_group": "Amm2", "property": "orbital make-up of the electronic states", "method": {"name": "r²SCAN, with Löwdin's projections of the states", "program": "our DFT code", "known_error": "In our tests on 61 crystals, our DFT code and VASP agreed within 0.05 eV on a centre and 1 point on a share nine times in ten, but another choice of orbitals often changes a share by 10 to 60% of itself, and typically moves a centre by 0.1 eV, or by 0.3 for an early metal's d and 0.7 for a metal's p."}, "notes": ["Our DFT code projects the states on free atoms' orbitals, made orthogonal by Löwdin's method, and our own script averages over energy, so counts and shares are approximate.", "A shell's centre is the mean energy of the middle 80% of its filled states, over all its element's atoms, and its marks are the means around their 10% and 90% points. Its count includes its share of the bonds, so a formally empty shell has one too.", "Energies are from the Fermi level, and states are counted down to −12 eV, or −17 for Mo 4d. A shell may have gaps between its marks, so its centre is a mean and needn't be a level. Weight in a distant band can pull a mark far out, and the centre too.", "Densities of states are of both spins, and are converged to about 5%, except beside narrow peaks and in dips. Those at the Fermi level are averaged over about 0.1 eV, so beside a steep edge they take in its tail.", "The rest of the states lies in shells that aren't named, such as most elements' outer s, or in no orbital, as between the atoms. Most metals' empty p shells aren't projected on, so their neighbours' counts and shares take in part of that weight.", "The remaining notes are on the crystal's structure and ground state.", "r²SCAN puts the magnetic metals Cr, Fe and Co too low in energy beside many of their compounds, so one that has been made can seem unstable, most of all where that element is among its competing phases.", "r²SCAN can give a metal moments that are too large, or that the real one lacks, and can choose the wrong order."], "structure": {"cell": {"a": 4.219, "b": 5.257, "c": 9.071}, "sites": [["Mo", "2a", 0, 0, 0], ["Mo", "2b", 0.5, 0, 0.3422], ["Co", "2a", 0, 0, 0.5082], ["Co", "2b", 0.5, 0, 0.838], ["Co", "4d", 0, 0.2469, 0.7603], ["Rh", "4e", 0.5, 0.2454, 0.5931]], "relaxed_in": "r²SCAN", "starting_structure": "a calculated one from the Open Quantum Materials Database"}, "values": {"filled_shells": {"Mo 4d": {"electrons_per_atom": 5.3, "centre_eV": -3.18, "lower_mark_eV": -5.5, "upper_mark_eV": -0.8}, "Co 3d": {"electrons_per_atom": 7.7, "centre_eV": -2.38, "lower_mark_eV": -4.5, "upper_mark_eV": -0.7}, "Rh 4d": {"electrons_per_atom": 8.2, "centre_eV": -3.51, "lower_mark_eV": -5.5, "upper_mark_eV": -1.1}}, "states_at_the_fermi_level_per_eV_per_atom": 0.59, "mean_states_per_eV_per_atom_in_ranges_from_the_fermi_level": {"−1.5 to 0 eV": 1.26, "−0.3 to 0 eV": 0.62, "0 to 0.3 eV": 0.6, "0 to 1.5 eV": 1.03}, "shares_at_the_fermi_level_percent": {"Co 3d": 53, "Mo 4d": 21, "Rh 4d": 15, "the rest": 11}, "states_at_the_fermi_level_per_eV_per_atom_of_its_element": {"Mo 4d": 0.49, "Co 3d": 0.62, "Rh 4d": 0.36}}, "ground_state": {"method": "r²SCAN", "program": "our DFT code", "energy_above_hull_meV_per_atom": 94, "magnetic_order": "antiferromagnetic"}, "notes_on_the_results": {"notes": ["Within 1.5 eV of the Fermi level the density of states, per eV and atom and averaged over about 0.1 eV, is highest (1.81) at +1.25 eV. Within 1.5 eV of the Fermi level it is lowest (0.55) at −0.10 eV."]}, "run_times": {"this_property": ["Our DFT code, r²SCAN single point with density of states (16 atoms, 252 k-points, 1,664-point k-mesh for the density of states, spin-polarised): 2.8 min on 16 vCPUs (Intel Xeon)."]}}